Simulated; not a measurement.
{"formula": "ZrNi2Ga5", "space_group": "I4/mmm", "property": "orbital make-up of the electronic states", "method": {"name": "r²SCAN, with Löwdin's projections of the states", "program": "our DFT code", "known_error": "In our tests on 61 crystals, our DFT code and VASP agreed within 0.05 eV on a centre and 1 point on a share nine times in ten, but another choice of orbitals often changes a share by 10 to 60% of itself, and typically moves a centre by 0.1 eV, or by 0.3 for an early metal's d and 0.7 for a metal's p."}, "notes": ["Our DFT code projects the states on free atoms' orbitals, made orthogonal by Löwdin's method, and our own script averages over energy, so counts and shares are approximate.", "A shell's centre is the mean energy of the middle 80% of its filled states, over all its element's atoms, and its marks are the means around their 10% and 90% points. Its count includes its share of the bonds, so a formally empty shell has one too.", "Energies are from the Fermi level, and states are counted down to −12 eV, or −17 for Zr 4d, Ga 4s and Ga 4p. A shell may have gaps between its marks, so its centre is a mean and needn't be a level. Weight in a distant band can pull a mark far out, and the centre too.", "Densities of states are of both spins, and are converged to about 5%, except beside narrow peaks and in dips. Those at the Fermi level are averaged over about 0.1 eV, so beside a steep edge they take in its tail.", "The rest of the states lies in shells that aren't named, such as most elements' outer s, or in no orbital, as between the atoms. Most metals' empty p shells aren't projected on, so their neighbours' counts and shares take in part of that weight."], "structure": {"cell": {"a": 3.982, "c": 14.628}, "sites": [["Zr", "2a", 0, 0, 0], ["Ni", "4e", 0, 0, 0.2371], ["Ga", "2b", 0, 0, 0.5], ["Ga", "8g", 0, 0.5, 0.1472]], "relaxed_in": "r²SCAN", "starting_structure": "a calculated one from the Alexandria database"}, "values": {"filled_shells": {"Zr 4d": {"electrons_per_atom": 3.4, "centre_eV": -2.58, "lower_mark_eV": -6.7, "upper_mark_eV": -0.5}, "Ni 3d": {"electrons_per_atom": 8.9, "centre_eV": -2.22, "lower_mark_eV": -3.8, "upper_mark_eV": -1.0}, "Ga 4s": {"electrons_per_atom": 1.1, "centre_eV": -7.1, "lower_mark_eV": -10.4, "upper_mark_eV": -3.1}, "Ga 4p": {"electrons_per_atom": 2.2, "centre_eV": -4.25, "lower_mark_eV": -9.0, "upper_mark_eV": -1.2}}, "states_at_the_fermi_level_per_eV_per_atom": 0.31, "mean_states_per_eV_per_atom_in_ranges_from_the_fermi_level": {"−1.5 to 0 eV": 0.5, "−0.3 to 0 eV": 0.38, "0 to 0.3 eV": 0.22, "0 to 1.5 eV": 0.27}, "shares_at_the_fermi_level_percent": {"Ni 3d": 37, "Ga 4p": 30, "Zr 4d": 24, "Ga 4s": 5, "the rest": 4}, "states_at_the_fermi_level_per_eV_per_atom_of_its_element": {"Zr 4d": 0.6, "Ni 3d": 0.46, "Ga 4s": 0.026, "Ga 4p": 0.15}}, "ground_state": {"method": "r²SCAN", "program": "our DFT code", "energy_above_hull_meV_per_atom": 40, "magnetic_order": "none"}, "notes_on_the_results": {"notes": ["Within 1.5 eV of the Fermi level the density of states, per eV and atom and averaged over about 0.1 eV, is highest (0.91) at the lower end of that range. Within 1.5 eV of the Fermi level it is lowest (0.18) at +0.30 eV."]}, "run_times": {"this_property": ["Our DFT code, r²SCAN single point with density of states (8 atoms, 9×9×9 k-mesh, 17×17×17 k-mesh for the density of states): 23 s on 16 vCPUs (AMD EPYC)."]}}